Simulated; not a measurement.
{"formula": "VNi15Al4", "space_group": "P4/mmm", "property": "Bader charges", "method": {"name": "r²SCAN, with Bader's analysis of the density", "program": "our DFT code", "known_error": "In our tests on over 100 crystals, our DFT code's and VASP's mean charges of an element differed by 0.01 e in the median, and by about 0.3 e at most, in perchlorates, where our DFT code's match a calculation with all the electrons."}, "notes": ["Sites are numbered by element in the order of the structure's list, and are given only where an element's atoms differ by 0.05 e or more.", "A Bader charge is not an oxidation state: in a salt it's usually smaller, and in an alloy it also counts how the atoms share the space.", "Our own script averages the atoms' charges, and gives any maximum of the density on a bond between two like atoms of a non-metal or metalloid to those atoms.", "Electrons between the atoms, as in an electride, count as an atom's unless the density has a maximum there.", "The remaining notes are on the crystal's structure and ground state.", "r²SCAN can give a metal moments that are too large, or that the real one lacks, and can choose the wrong order."], "caution": "The crystal's structure or ground state is in some doubt; see the notes after the results.", "structure": {"cell": {"a": 3.526, "c": 17.57}, "sites": [["V", "1a", 0, 0, 0], ["Ni", "1c", 0.5, 0.5, 0], ["Ni", "2e", 0, 0.5, 0.5], ["Ni", "2h", 0.5, 0.5, 0.1988], ["Ni", "2h", 0.5, 0.5, 0.3994], ["Ni", "4i", 0, 0.5, 0.0976], ["Ni", "4i", 0, 0.5, 0.2996], ["Al", "2g", 0, 0, 0.2006], ["Al", "2g", 0, 0, 0.3998]], "relaxed_in": "r²SCAN", "starting_structure": "a calculated one from the Materials Project"}, "values": {"mean_charges_e": {"V": 1.17, "Ni": -0.62, "Al": 2.04}, "charges_of_unlike_sites_e": {"Ni1": -0.37, "Ni2": -0.68, "Ni3": -0.71, "Ni4": -0.68, "Ni5": -0.51, "Ni6": -0.7}, "mean_basin_volumes_Å3": {"V": 8.9, "Ni": 12.6, "Al": 5.0}}, "ground_state": {"method": "r²SCAN", "program": "our DFT code", "energy_above_hull_meV_per_atom": 0, "magnetic_order": "ferromagnetic", "kind_of_order_is_decided_in_this_method": false}, "notes_on_the_results": {"notes": ["The remaining notes are on the crystal's structure and ground state.", "The magnetic order is undecided, since the lowest states are too close to rank with confidence."]}, "run_times": {"this_property": ["Our DFT code, r²SCAN single point with Bader charges (20 atoms, 968 k-points, spin-polarised): 2.2 min on 16 vCPUs (Intel Xeon)."]}}